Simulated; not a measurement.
{"formula": "BaZnSi", "space_group": "P6_3/mmc", "property": "Bader charges", "method": {"name": "r²SCAN, with Bader's analysis of the density", "program": "our DFT code", "known_error": "In our tests on over 100 crystals, our DFT code's and VASP's mean charges of an element differed by 0.01 e in the median, and by about 0.3 e at most, in perchlorates, where our DFT code's match a calculation with all the electrons."}, "notes": ["A Bader charge is not an oxidation state: in a salt it's usually smaller, and in an alloy it also counts how the atoms share the space.", "Our own script averages the atoms' charges, and gives any maximum of the density on a bond between two like atoms of a non-metal or metalloid to those atoms.", "Electrons between the atoms, as in an electride, count as an atom's unless the density has a maximum there.", "The remaining notes are on the crystal's structure and ground state.", "A crystal with this formula and space group has been made, but this one began from another, predicted structure, and needn't have the same arrangement of atoms."], "values": {"mean_charges_e": {"Ba": 1.25, "Zn": -0.16, "Si": -1.09}, "mean_basin_volumes_Å3": {"Ba": 28.5, "Zn": 21.3, "Si": 30.7}}, "structure": {"cell": {"a": 4.344, "c": 19.691}, "sites": [["Ba", "2a", 0, 0, 0], ["Ba", "2b", 0, 0, 0.25], ["Zn", "4f", "1/3", "2/3", 0.1247], ["Si", "4f", "1/3", "2/3", 0.6249]], "relaxed_in": "r²SCAN", "starting_structure": "a calculated one from the Alexandria database"}, "ground_state": {"method": "r²SCAN", "program": "our DFT code", "energy_above_hull_meV_per_atom": 0, "magnetic_order": "none"}, "run_times": {"this_property": ["Our DFT code, r²SCAN single point with Bader charges (12 atoms, 432 k-points): 39 s on 4 vCPUs (Intel Xeon)."]}}